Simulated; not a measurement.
{"formula": "Fe5Ga", "space_group": "Cmmm", "property": "magnetocrystalline anisotropy and orbital moments", "method": {"name": "r²SCAN with spin–orbit coupling, in the projected form, by second variation, summed by tetrahedra", "program": "dft", "known_error": "On 20 ferromagnetic metals in our tests, given their measured structures and orders, it had the measured easy direction for 16 and the anisotropy constant within a factor of two for 10, but another order can reverse its sign. r²SCAN has no unique form for spins that can tilt. On 60 random magnets with small cells, in the DFT code but with smearing, older PAW data and coarser k-meshes, the spin–orbit part in its multicollinear form, which we trust less, differed from the projected form's by a median of 21%, and had the other sign for 6. In the projected form, second variation came within 10% of self-consistent runs for 56 of the 58 of those that had both."}, "notes": ["Spin–orbit coupling is added to the collinear state by second variation. In r²SCAN the spin moments within atomic spheres are Fe1 2.69, Fe2 2.82, Fe3 2.76, Ga −0.12 μB.", "The anisotropy is for 0 K, and includes the dipolar energy. We haven't tested the orbital moments against measurements.", "An element's sites are numbered as they come in the structure.", "The remaining notes are on the crystal's structure and ground state.", "r²SCAN puts the magnetic metals Cr, Fe and Co too low in energy beside many of their compounds, so one that has been made can seem unstable, most of all where that element is among its competing phases.", "r²SCAN can give a metal moments that are too large, or that the real one lacks, and can choose the wrong order."], "caution": "Some of these results are doubtful; see the notes after them.", "structure": {"cell": {"a": 3.978, "b": 11.902, "c": 3.063}, "sites": [["Fe", "2a", 0, 0, 0], ["Fe", "4i", 0, 0.329, 0], ["Fe", "4j", 0, 0.1637, 0.5], ["Ga", "2c", 0.5, 0, 0.5]], "relaxed_in": "r²SCAN", "starting_structure": "a calculated one from the Alexandria database"}, "values": {"anisotropy_constant_MJ_per_m3": 0.026, "anisotropy_energy_meV_per_magnetic_atom": 0.0023, "easy_axis": "a", "hard_axis": "c", "direction_is_clear_of_the_k_point_error": false, "spin_magnetisation_T": 2.11, "orbital_moments_μB": {"spins along a": {"Fe1": 0.051, "Fe2": 0.049, "Fe3": 0.049, "Ga": -0.002}, "spins along b": {"Fe1": 0.048, "Fe2": 0.053, "Fe3": 0.048, "Ga": -0.002}}}, "ground_state": {"method": "r²SCAN", "program": "dft", "energy_above_hull_meV_per_atom": 23, "magnetic_order": "ferromagnetic"}, "notes_on_the_results": {"notes": ["The easiest direction comes out as a. Spins along b cost 0.0023 meV per magnetic atom more, and along c, the hardest, 0.0192. The barrier between the first two is K = 0.0259 MJ/m³, to within about 0.0270 from the k-points and how they are summed. K is too near its error, so which direction is easier isn't settled.", "In meV per magnetic atom, the energy along b less that along a is made of −0.0020 from spin–orbit coupling in second variation with smearing, +0.0006 from removing the smearing and +0.0037 from the dipolar fields between the atoms (without a sample's shape). Half the change in each element's spin–orbit energy is Fe −0.0031, Ga +0.0017. That splits what two elements cause together equally between them, and would add up to the first part if second order were exact.", "Orbital moments are means over a site's atoms, projected on orthogonalised (Löwdin) atomic orbitals, in second variation, and positive where parallel to the atom's spin.", "The anisotropy field 2|K|/M would be 0.0309 T and the hardness 0.09, but no field, magnetic hardness or energy product is given as a value, since K's sign isn't settled.", "The dipolar part is summed over the spin density of the run without spin–orbit coupling. It leaves out each atom's field on itself, taking an atom to be all the points that lie nearest to it.", "In its projected form, r²SCAN sees the spin density only along the direction that is being tested, so a tilt of the spins away from that direction has no exchange field.", "The finest k-mesh has 5,760 points. The directions' energies are summed on it by tetrahedra, which have no smearing but converge more slowly with the k-mesh. The density, the spin and orbital moments and the elements' shares have a Gaussian smearing of 0.1 eV. The PAW data and the cutoff, of 561 eV, are the defaults of the DFT code.", "The remaining notes are on the crystal's structure and ground state.", "The crystal lies 23 meV per atom above another structure of this formula, one built by analogy with a form of Fe₄GaAl, in space group C2/m."]}, "run_times": {"this_property": ["r²SCAN single point (6 atoms, 720 k-points, spin-polarised): 24 s on 4 vCPUs (Intel Xeon).", "NumPy and SciPy, dipolar sum over the spin density: 3 s on 4 vCPUs (Intel Xeon).", "r²SCAN single point with force-theorem magnetic anisotropy, continued from the converged state (6 atoms, 720 k-points, 5,760-point k-mesh for the non-self-consistent bands, spin-polarised): 3.6 min on 4 vCPUs (Intel Xeon).", "Together these used 16 vCPU-minutes."]}}